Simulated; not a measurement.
{"formula": "Zr2MnFe", "space_group": "Fm-3m", "property": "magnetic ground state among collinear orders", "method": {"name": "r²SCAN", "program": "dft", "known_error": "On metals of V to Ni other than oxides and halides in our tests, it told rightly whether a magnet has a net moment or is an antiferromagnet in 82 of 96, made strong magnets' net moments 14% too large on average, and gave moments to 13 of 22 that have no magnetic order. Its competing phases and elements may have used any of our builds. Put on one zero, their energies agreed within 0.13 meV per atom in nine of ten, but about one magnetic run in fifty ended in another state."}, "notes": ["The moments are spins alone, and a site's is that within a sphere whose radius is about 0.4 of its atom's shortest bond.", "Moments that are too large can reverse the polarisation's sign, as they do in iron.", "r²SCAN puts the magnetic metals Cr, Fe and Co too low in energy beside many of their compounds, so one that has been made can seem unstable, most of all where that element is among its competing phases.", "In our tests r²SCAN made most magnetic metals' net moments too large, a few by over half. A weak moment can be several times too large, and even a large one may not be real."], "caution": "Some of these results are doubtful; see the notes after them.", "values": {"magnetic_order": "ferrimagnetic", "kind_of_order_is_decided_in_this_method": true, "net_moment_μB_per_formula_unit": 3.79, "magnetisation_T": 0.62, "site_moments_μB": {"Zr": -0.59, "Mn": 3.55, "Fe": 2.39}, "spin_polarisation_at_fermi_level_percent": -34, "list_of_orders": [{"order": "parallel spins on Mn and Fe with Zr opposed", "energy_meV_per_magnetic_atom": 0}, {"order": "spins opposed in 1/4 of the Fe–Mn pairs at 3.30 Å and none of the Mn–Mn pairs at 4.66 Å", "energy_meV_per_magnetic_atom": 61}, {"order": "spins opposed in 1/6 of the Fe–Mn pairs at 3.30 Å and 1/3 of the Mn–Mn pairs at 4.66 Å", "energy_meV_per_magnetic_atom": 66}, {"order": "spins opposed in 1/3 of the Fe–Mn pairs at 3.30 Å and 2/3 of the Mn–Mn pairs at 4.66 Å", "energy_meV_per_magnetic_atom": 92}, {"order": "Fe opposed to Mn (spins opposed in all of the Fe–Mn pairs at 3.30 Å and none of the Mn–Mn pairs at 4.66 Å) (1.5 μB on Fe)", "energy_meV_per_magnetic_atom": 312}]}, "structure": {"cell": {"a": 6.596}, "sites": [["Zr", "8c", 0.25, 0.25, 0.25], ["Mn", "4a", 0, 0, 0], ["Fe", "4b", 0.5, 0.5, 0.5]], "relaxed_in": "r²SCAN", "starting_structure": "a calculated one from the Alexandria database"}, "ground_state": {"method": "r²SCAN", "program": "dft", "energy_above_hull_meV_per_atom": 126}, "notes_on_the_results": {"notes": ["By their coarse meshes of k-points, the list's energies can be several meV off.", "The polarisation is averaged over about 0.1 eV, and is negative since it favours the minority spin.", "This is the lowest state found from 15 collinear starts. The list's distances and energies, per Mn or Fe atom, are from rougher runs with fewer k-points, on the structure relaxed from parallel spins. One opposed order ends in a cell of another shape, which differs from this one by a strain of up to 17%, and lies 37 meV per Mn or Fe atom above this state. That isn't a coupling of the spins. An order that turns over less often, as with two layers up and two down, or unevenly, as with one spin in four, lies closer to parallel spins, at +43 meV per Mn or Fe atom with the full k-points, but isn't counted as the best other state. At least one more order whose period is longer than the shortest in its direction lies closer too, and isn't counted either. The list leaves out further states, from +94 up."]}}